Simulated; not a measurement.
{"what": "Modifying a surface, as before an etch: added O, on bare VN(100)", "coverage": "12 O atoms in the cell, which is 17.9 per nm², or 3/2 for each (1×1) cell of the unreconstructed face", "series": "The coverage changes, through 1, 2, 4, 6, 8, 12 and 16 in the cell.", "method": "Plane-wave PAW DFT in our DFT code, with a smooth cutoff centred on 570 eV, a shifted 4×4 mesh, a dipole correction, and Gaussian smearing of 0.2 eV, extrapolated to zero. Slabs and gases were relaxed in r²SCAN+rVV10. RPBE and rev-vdW-DF2 are single points on the r²SCAN+rVV10 structures and lattice, and of those only rev-vdW-DF2 has dispersion. The cell keeps the untreated lattice, so a modified layer can be strained. Energies have no zero-point, thermal or spin–orbit terms, and none is a barrier. Each slab's energy had a search for lower electronic states, spin-polarised ones included. Each gas is the lowest of a few shapes, in each functional's own lowest spin, which needn't be the measured ground state.", "starting_surface": "V₃₂N₃₂, over 67.0 Å². The slab was cut from the bulk crystal, with 4 atomic layers. The lowest 2 are held at the bulk's places.", "search": "Basin hopping with short anneals, on the learned potentials PET-MAD-XS and PET-MAD-S (1.6), which have no spin, tried 16,566 structures, with the added atoms on the surface, in its bonds and beneath it. From the lowest, 400 more were tried on another learned potential. The lowest structures on like materials were also tried here, first on a learned potential. The surface's own atoms could move, but none was added or lost. A structure didn't count if a molecule had come off, if two like added atoms had bonded, if one lay among the held atoms, or if it stood over 6 Å above the starting top. DFT calculated 8 of them and relaxed 7, with PET-MAD-S choosing the optimiser's steps. 12 others went uncalculated, for want of time. The lowest in this cell needn't be the real surface's form, nor one that it can reach.", "known_errors": "This surface's values haven't been checked against measurements. On elemental metals, r²SCAN+rVV10 overbound 14 measured adatoms by a mean 12% of their bonds (0.41 eV), and RPBE erred by 5%. Against nine measured enthalpies of reactions among main-group gases, the bare electronic energies were off by a mean 2% (0.16 eV) in r²SCAN+rVV10, 8% in RPBE, 5% in rev-vdW-DF2 and 2% in HSE06. Against four of tungsten's fluorides, which also lack spin–orbit coupling, r²SCAN+rVV10 overbound by a mean 7% (0.9 eV). Removal energies haven't been checked against measurements, and aren't etch rates. They can jump by several eV between coverages, with how well the hole heals. Of about 1,600 whose remaining atoms another calculation also reached, a fifth were over 10% lower with the rest in its lowest known form. RPBE's removal energies can be far below the others'. In one test each on Si, TiN and HfO₂, relaxing the slabs in RPBE at its own volume raised them by 1, 5 and 19% (up to 0.65 eV), which closed under a fifth of that difference. A second search, twice as hard and from another seed, ended over 0.05 eV a cell above or below the first in 3 of 78 plain overlayers, and in 33 of 76 rebuilt layers. Those 33 differed by a median 3% of the mean reaction energy (0.04 eV), and four by over 10%. On the same structures and one k-point, VASP differed from our DFT code by a mean 0.7% in both 173 reaction energies (0.01 eV) and 100 removal energies (0.03 eV). Lower structures can still have been missed. A rebuilt layer's shift of levels depends on the structure that its search ended in, which all the methods share. In 76 such layers a second search moved it by a mean 22% (0.24 eV) in r²SCAN+rVV10, and by up to 2 eV, with a change of sign. It moved 78 plain overlayers' shifts by a mean 4%, and seven of those by 0.05 to 0.5 eV. ", "doubts": ["Some of these results are doubtful; see the notes after them."], "reaction_energies_eV (negative is downhill)": [{"reaction": "1/2 O₂(g) → O(surface)", "methods_on_its_sign": "they agree"}, {"reaction": "O(g) → O(surface)", "methods_on_its_sign": "they agree"}, {"reaction": "H₂O(g) → O(surface) + H₂(g)", "methods_on_its_sign": "too near zero to tell"}], "taking_off_an_atom": {"about": "The energy to take one atom of the surface into the gas, alone or with ligands from within 5 Å. PET-MAD-S ranked up to 12 unlike atoms that have enough within that reach, mostly with only their own and the nearest others, and DFT relaxed what the easiest of those left behind. That had no further search, so each value is an upper bound on its reaction's energy in this cell. A lone atom was taken from a modified site. Bonds and moves are net changes, since a like atom can drop into the hole. Only these products were tried.", "from_this_surface": [{"leaves_as": "VO(g)", "its_unpaired_electrons_in_r²SCAN+rVV10": 3, "energy_eV": {"RPBE": 5.42, "rev-vdW-DF2": 6.64}, "methods_on_the_sign": "they agree", "bonds_cut": {"V–N": 5, "V–O": 2}, "its_ligands": "It had 1 of its 1 ligand, but by the net change it left 1 of those behind, and took 1 from other atoms.", "atoms_tried": 10, "largest_move_of_the_rest_Å": 1.16, "doubts": ["Some of these results are doubtful; see the notes after them."], "notes_on_the_results": {"doubts": ["In RPBE the program warned of: unconfirmed state."]}}, {"leaves_as": "VO₂(g)", "its_unpaired_electrons_in_r²SCAN+rVV10": 1, "energy_eV": {"RPBE": 4.24, "rev-vdW-DF2": 5.56}, "methods_on_the_sign": "they agree", "bonds_cut": {"V–N": 5, "V–O": 3}, "net_bonds_gained_by_the_rest": {"V–N": 2}, "its_ligands": "It had 1 of its 2 ligands, but by the net change it left 1 of those behind, and took 2 from other atoms.", "atoms_tried": 10, "largest_move_of_the_rest_Å": 1.14, "doubts": ["Some of these results are doubtful; see the notes after them."], "notes_on_the_results": {"doubts": ["In r²SCAN+rVV10 the program warned of: unconfirmed state.", "In RPBE the program warned of: unconfirmed state.", "In rev-vdW-DF2 the program warned of: unconfirmed state."]}}, {"leaves_as": "NO(g)", "its_unpaired_electrons_in_r²SCAN+rVV10": 1, "energy_eV": {"RPBE": 3.01, "rev-vdW-DF2": 3.68}, "methods_on_the_sign": "they agree", "bonds_cut": {"V–N": 4, "V–O": 1}, "net_bonds_gained_by_the_rest": {"V–O": 2, "V–N": 1}, "its_ligands": "It had none of its 1 ligand, and took 1 from other atoms.", "atoms_tried": 8, "largest_move_of_the_rest_Å": 2.48, "doubts": ["Some of these results are doubtful; see the notes after them."], "notes_on_the_results": {"doubts": ["In r²SCAN+rVV10 the program warned of: unconfirmed state.", "In RPBE the program warned of: unconfirmed state.", "In rev-vdW-DF2 the program warned of: unconfirmed state."]}}], "from_the_starting_surface": [{"leaves_as": "V(g)", "its_unpaired_electrons_in_r²SCAN+rVV10": 5, "energy_eV": {"r²SCAN+rVV10": 7.63, "RPBE": 6.79, "rev-vdW-DF2": 8.02}, "methods_on_the_sign": "they agree", "bonds_cut": {"V–N": 5}, "atoms_tried": 1, "largest_move_of_the_rest_Å": 0.19, "doubts": ["Some of these results are doubtful; see the notes after them."], "with_the_rest_in_its_lowest_known_form": {"about": "Another calculation reached a lower structure of the remaining atoms, by taking VBr₄ off the surface with added Br (4 in the cell). Getting there from this one may take several hops, which weren't calculated, or only another order of the spins.", "energy_eV": {"r²SCAN+rVV10": 7.47, "RPBE": 6.84, "rev-vdW-DF2": 8.05}, "doubts": ["Some of these results are doubtful; see the notes after them."], "notes_on_the_results": {"doubts": ["It's magnetic in r²SCAN+rVV10 (34.9 μB over all atoms) but hardly or not at all in rev-vdW-DF2, so that may be r²SCAN's known excess of magnetism.", "In r²SCAN+rVV10 the program warned of: unconfirmed state.", "In RPBE the program warned of: unconfirmed state.", "In rev-vdW-DF2 the program warned of: unconfirmed state."]}}, "notes_on_the_results": {"doubts": ["It's magnetic in r²SCAN+rVV10 (34.2 μB over all atoms) but hardly or not at all in rev-vdW-DF2, so that may be r²SCAN's known excess of magnetism.", "In r²SCAN+rVV10 the program warned of: unconfirmed state.", "In RPBE the program warned of: unconfirmed state.", "In rev-vdW-DF2 the program warned of: unconfirmed state."]}}]}, "levels_eV": {"work_function_before_and_after": {"r²SCAN+rVV10": [3.64, 6.81], "RPBE": [3.5, 6.41], "rev-vdW-DF2": [4.04, 6.76]}, "its_change": {"RPBE": 2.91, "rev-vdW-DF2": 2.72}}, "other_structures": {"others_that_r²SCAN+rVV10_relaxed_to_within_0.01_to_0.2_eV_a_cell": 4}, "structure": {"about": "Relaxed in r²SCAN+rVV10, in Cartesian Å, and without its 32 deepest atoms.", "cell": [[8.183, 0.0, 0.0], [0.0, 8.183, 0.0], [0.0, 0.0, 26.0]], "added": ["O 0.04 1.55 12.06", "O 6.33 4.15 12.05", "O 0.17 6.24 11.95", "O 4.12 2.13 11.46", "O 4.08 7.81 10.44", "O 4.38 4.43 10.12", "O 6.53 2.26 10.04", "O 1.83 1.81 10.02", "O 6.34 6.01 10.00", "O 8.12 4.27 9.98", "O 8.15 8.06 9.96", "O 2.04 6.08 9.93"], "others": ["V 0.03 1.54 10.50", "V 6.29 4.14 10.49", "V 0.04 6.15 10.40", "V 3.59 1.34 10.21", "V 3.77 6.14 9.90", "N 4.09 2.17 8.60", "N 4.05 6.09 8.21", "V 4.09 3.95 8.10", "V 6.30 1.93 8.07", "N 0.02 2.01 8.04", "N 0.02 6.17 8.00", "V 1.86 1.96 8.00", "N 6.19 0.00 8.00", "N 2.02 4.07 8.00", "N 6.18 4.10 7.99", "N 1.99 8.17 7.94", "V 6.22 6.28 7.85", "V 0.04 4.20 7.80", "V 1.97 6.26 7.79", "V 0.00 8.13 7.71", "N 4.09 4.01 6.11", "V 5.96 3.90 6.11", "N 6.08 6.17 6.10", "N 6.06 2.04 6.10", "V 2.22 3.90 6.09", "N 0.01 4.09 6.07", "N 2.12 2.04 6.06", "V 5.89 0.12 6.05", "N 2.09 6.16 6.05", "N 4.09 0.08 6.03", "V 2.31 0.13 6.03", "N 8.17 0.01 6.01"]}, "notes_on_the_results": {"doubts": ["In r²SCAN+rVV10 the program warned of: unconfirmed state.", "In RPBE the program warned of: unconfirmed state.", "Of the starting surface: In r²SCAN+rVV10 the program warned of: unconfirmed state.", "Of the starting surface: In RPBE the program warned of: unconfirmed state.", "Of the starting surface: In rev-vdW-DF2 the program warned of: unconfirmed state."]}, "run_times": ["r²SCAN+rVV10 relaxation of the starting surface in our DFT code, with other functionals' single points (64 atoms): 5,488 s on 16 vCPUs (AMD EPYC).", "r²SCAN+rVV10 relaxations of a gas in our DFT code, with other functionals' single points, 8 runs (1 to 3 atoms): 29 to 3,866 s each on 8 vCPUs (AMD EPYC, AMD EPYC 9755).", "relaxations with the treatment undone, on the learned potential PET-MAD-S (1.6): 74 s on 32 vCPUs (AMD EPYC 9755).", "r²SCAN+rVV10 relaxations of the surfaces that products leave behind, in our DFT code, with other functionals' single points, 3 runs (63 to 74 atoms): 2,286 to 22,512 s each on 32 vCPUs (AMD EPYC, AMD EPYC 9755, Intel Xeon 6975P-C).", "basin hopping on the learned potentials PET-MAD-XS and PET-MAD-S (1.6), 2 runs (76 atoms): 1,527 to 2,767 s each on 16 vCPUs (AMD EPYC, Intel Xeon).", "random changes to structures, with no calculation, 2 runs: 9 to 13 s each on 4 vCPUs (AMD EPYC, Intel Xeon).", "relaxations with a learned potential, and not DFT, 4 runs (76 atoms): 2 to 21 s each on one shared H100.", "r²SCAN+rVV10 relaxations of a coverage's candidates in our DFT code, with other functionals' single points (76 atoms): 20,065 s on 32 vCPUs (Intel Xeon)."]}